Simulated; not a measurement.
{"formula": "SrCaPd", "space_group": "Pnma", "property": "orbital make-up of the electronic states", "method": {"name": "r²SCAN, with Löwdin's projections of the states", "program": "our DFT code", "known_error": "In our tests on 61 crystals, our DFT code and VASP agreed within 0.05 eV on a centre and 1 point on a share nine times in ten, but another choice of orbitals often changes a share by 10 to 60% of itself, and typically moves a centre by 0.1 eV, or by 0.3 for an early metal's d and 0.7 for a metal's p."}, "notes": ["Our DFT code projects the states on free atoms' orbitals, made orthogonal by Löwdin's method, and our own script averages over energy, so counts and shares are approximate.", "A shell's centre is the mean energy of the middle 80% of its filled states, over all its element's atoms, and its marks are the means around their 10% and 90% points. Its count includes its share of the bonds, so a formally empty shell has one too.", "Energies are from the Fermi level, and states are counted down to −12 eV. A shell may have gaps between its marks, so its centre is a mean and needn't be a level. Weight in a distant band can pull a mark far out, and the centre too.", "Densities of states are of both spins, and are converged to about 5%, except beside narrow peaks and in dips. Those at the Fermi level are averaged over about 0.1 eV, so beside a steep edge they take in its tail.", "The rest of the states lies in shells that aren't named, such as most elements' outer s, or in no orbital, as between the atoms. Most metals' empty p shells aren't projected on, so their neighbours' counts and shares take in part of that weight.", "The empty d shells of Sr and Ca are projected on for the shares, and not for the counts.", "The d shells of Sr and Ca are wide enough to take in part of the neighbours' states, so their weight at the Fermi level can be too high."], "values": {"filled_shells": {"Pd 4d": {"electrons_per_atom": 9.7, "centre_eV": -2.81, "lower_mark_eV": -3.0, "upper_mark_eV": -2.6}}, "states_at_the_fermi_level_per_eV_per_atom": 0.57, "mean_states_per_eV_per_atom_in_ranges_from_the_fermi_level": {"−1.5 to 0 eV": 0.44, "−0.3 to 0 eV": 0.42, "0 to 0.3 eV": 0.79, "0 to 1.5 eV": 0.82}, "shares_at_the_fermi_level_percent": {"Sr 4d": 43, "Ca 3d": 21, "Pd 4d": 5, "the rest": 31}, "states_at_the_fermi_level_per_eV_per_atom_of_its_element": {"Sr 4d": 0.72, "Ca 3d": 0.36, "Pd 4d": 0.091}}, "structure": {"cell": {"a": 7.782, "b": 4.855, "c": 9.678}, "sites": [["Sr", "4c", 0.1464, 0.25, 0.0835], ["Ca", "4c", 0.0071, 0.25, 0.6541], ["Pd", "4c", 0.2321, 0.25, 0.3997]], "relaxed_in": "r²SCAN", "starting_structure": "a guess, made by putting other elements into another crystal's structure, and relaxing or resizing it with learned potentials"}, "ground_state": {"method": "r²SCAN", "program": "our DFT code", "energy_above_hull_meV_per_atom": 83, "magnetic_order": "none"}, "notes_on_the_results": {"notes": ["Within 1.5 eV of the Fermi level the density of states, per eV and atom and averaged over about 0.1 eV, is highest (1.00) at +1.00 eV. Within 1.5 eV of the Fermi level it is lowest (0.091) at the lower end of that range.", "The remaining notes are on the crystal's structure and ground state.", "Another structure of this formula, one from Alexandria in space group P2_1/c, lies 58 meV per atom below the crystal."]}, "run_times": {"this_property": ["Our DFT code, r²SCAN single point with density of states, 2 runs (12 atoms, 160 k-points, 882-point k-mesh for the density of states): 37 to 58 s each on 16 vCPUs.", "Of these, the runs added for the analysis of the shells (methods run: r²SCAN) used 9.9 vCPU-minutes.", "Of these, the runs added for the analysis of the Fermi level (methods run: r²SCAN) used 15 vCPU-minutes.", "A calculation may also rest on runs that weren't added for it."]}}